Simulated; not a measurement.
{"series": "Loss of OH from B(OH)ₙ(NMe2)₃₋ₙ as a radical, in the gas", "what_changes": "the number of OH ligands, n", "about": "These values are gathered from the members' own records, and the series may have further members that aren't given here. A pair of members is compared in the methods that have both. The methods disagree on it if two put it in opposite orders, each by more than any stated margin, and it's otherwise too close to tell if one is within that margin. Signs are counted likewise. A percentage is null where the mean size is within the margin. Agreement between methods doesn't show that they're right.", "quantities": [{"quantity": "the reaction's enthalpy at 298 K, in kJ/mol", "methods_and_checks": ["Single points, in Gaussian bases, on PBE0-D3(BJ) structures, with shared vibrational and spin–orbit terms. CCSD(T) is in a triple-zeta basis, with MP2's correction to quadruple zeta. A member may never have been made. The check that follows covers only the members that are marked as within it. On 36 measured main-group bond enthalpies (nearly all to H, halogens or alkyls, and none of them to Ga or In), ωB97M-V is off by a mean of 10 kJ/mol (3.1%), and passes the marks that were set beforehand."], "members": [{"member": "B(NMe2)2(OH)", "ωB97M-V": 594.8, "PBE0-D3(BJ)": 568.5, "r²SCAN-D4": 561.4, "ωB97M(2)": 590.6, "CCSD(T)": 586.1}, {"member": "B(NMe2)(OH)2", "ωB97M-V": 602.4, "PBE0-D3(BJ)": 578.7, "r²SCAN-D4": 571.0, "ωB97M(2)": 598.5, "CCSD(T)": 595.5}, {"member": "B(OH)3", "ωB97M-V": 617.7, "PBE0-D3(BJ)": 596.8, "r²SCAN-D4": 589.1, "ωB97M(2)": 615.5, "CCSD(T)": 613.5}], "agreement": {"margin": 4.0, "all methods": {"on_each_member's_sign": {"agree": 3, "disagree": 0}, "on_each_pair's_order": {"agree": 3, "disagree": 0}}, "PBE0-D3(BJ) against ωB97M-V": {"on_each_member's_sign": {"agree": 3, "disagree": 0}, "on_each_pair's_order": {"agree": 3, "disagree": 0}, "mean_difference": -23.6, "mean_absolute_difference_as_percent_of_the_mean_size": 3.9, "mean_absolute_difference_in_changes_between_members_as_percent_of_their_mean_size": 23.6}, "r²SCAN-D4 against ωB97M-V": {"on_each_member's_sign": {"agree": 3, "disagree": 0}, "on_each_pair's_order": {"agree": 3, "disagree": 0}, "mean_difference": -31.1, "mean_absolute_difference_as_percent_of_the_mean_size": 5.1, "mean_absolute_difference_in_changes_between_members_as_percent_of_their_mean_size": 21.0}, "ωB97M(2) against ωB97M-V": {"on_each_member's_sign": {"agree": 3, "disagree": 0}, "on_each_pair's_order": {"agree": 3, "disagree": 0}, "mean_difference": -3.43, "mean_absolute_difference_as_percent_of_the_mean_size": 0.6, "mean_absolute_difference_in_changes_between_members_as_percent_of_their_mean_size": 8.7}, "CCSD(T) against ωB97M-V": {"on_each_member's_sign": {"agree": 3, "disagree": 0}, "on_each_pair's_order": {"agree": 3, "disagree": 0}, "mean_difference": -6.6, "mean_absolute_difference_as_percent_of_the_mean_size": 1.1, "mean_absolute_difference_in_changes_between_members_as_percent_of_their_mean_size": 19.7}}}, {"quantity": "the length of the bond that breaks, in Å", "methods_and_checks": ["Relaxed in PBE0-D3(BJ), in the DFT code. On 33 measured gas-phase bond lengths, PBE0-D3(BJ) is off by a mean of 0.009 Å (0.5%), and passes the marks that were set beforehand."], "members": [{"member": "B(NMe2)2(OH)", "PBE0-D3(BJ)": 1.388}, {"member": "B(NMe2)(OH)2", "PBE0-D3(BJ)": 1.38}, {"member": "B(OH)3", "PBE0-D3(BJ)": 1.366}]}]}